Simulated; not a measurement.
{"formula": "Mn2ZrF8·6H2O", "space_group": "C2/c", "property": "magnetic ground state among collinear orders", "method": {"name": "r²SCAN+U+rVV10 (U = 1.7 eV on Mn)", "program": "dft", "known_error": "On oxides and halides with a U in our tests, it told rightly whether a magnet has a net moment or is an antiferromagnet in 158 of 184, missed measured ordered moments by 0.3 μB on average, and gave an order to 10 of 11 that really have none. Its competing phases and elements may have used any of our builds. Put on one zero, their energies agreed within 0.13 meV per atom in nine of ten, but about one magnetic run in fifty ended in another state."}, "notes": ["The moments are spins alone, and a site's is that within a sphere whose radius is about 0.4 of its atom's shortest bond.", "In our tests on five chlorides and bromides, the gap in r²SCAN with a U was up to 1.5 eV too narrow. We have tested no fluoride, whose gap may be several eV too narrow."], "caution": "Some of these results are doubtful; see the notes after them.", "structure": {"cell": {"a": 11.174, "b": 8.061, "c": 12.487, "beta": 111.44}, "sites": [["Mn", "8f", 0.1784, 0.1101, 0.2131], ["Zr", "4e", 0, 0.7652, 0.25], ["O", "8f", 0.0384, 0.2996, 0.1075], ["O", "8f", 0.1868, 0.2231, 0.3678], ["O", "8f", 0.2001, 0.0222, 0.0572], ["H", "8f", 0.0495, 0.3104, 0.0332], ["H", "8f", 0.0624, 0.4075, 0.1463], ["H", "8f", 0.1073, 0.2397, 0.3829], ["H", "8f", 0.1297, 0.0267, 0.982], ["H", "8f", 0.2256, 0.4202, 0.9503], ["H", "8f", 0.2365, 0.325, 0.396], ["F", "8f", 0.0042, 0.0285, 0.8565], ["F", "8f", 0.0883, 0.3202, 0.9189], ["F", "8f", 0.1155, 0.4316, 0.7299], ["F", "8f", 0.1906, 0.1447, 0.7892]], "relaxed_in": "r²SCAN+U+rVV10 (U = 1.7 eV on Mn)", "starting_structure": "a calculated one from the Materials Project"}, "values": {"magnetic_order": "antiferromagnetic", "kind_of_order_is_decided_in_this_method": true, "net_moment_μB_per_formula_unit": 0.0, "site_moments_μB": {"Mn": [4.25, -4.25]}, "list_of_orders": [{"order": "the ground state's order (spins opposed in all of the Mn–Mn pairs at 4.31 Å, all at 4.41 Å and all at 5.64 Å)", "energy_meV_per_magnetic_atom": -2.3}, {"order": "spins opposed in all of the Mn–Mn pairs at 4.31 Å, all at 4.41 Å and none at 5.64 Å", "energy_meV_per_magnetic_atom": -2.2}, {"order": "spins opposed in all of the Mn–Mn pairs at 4.31 Å, none at 4.41 Å and all at 5.64 Å", "energy_meV_per_magnetic_atom": -2.2}, {"order": "spins opposed in all of the Mn–Mn pairs at 4.31 Å, none at 4.41 Å and none at 5.64 Å", "energy_meV_per_magnetic_atom": -2.1}, {"order": "parallel spins", "energy_meV_per_magnetic_atom": 0}]}, "ground_state": {"method": "r²SCAN+U+rVV10", "program": "dft", "energy_above_hull_meV_per_atom": 0}, "notes_on_the_results": {"notes": ["By their coarse meshes of k-points, the list's energies can be several meV off.", "Spins are opposed in all of the Mn–Mn pairs at 4.31 Å and in all at 4.41 Å. The spins form alternating (100) layers, 1.5 to 3.7 Å apart.", "This is the lowest state found from ten collinear starts. The list's distances and energies, per Mn, are from rougher runs with fewer k-points, on the structure relaxed from parallel spins. With the full k-points, and relaxed only where that promised a gain, this state lies 2.3 meV per Mn below parallel spins. Relaxing this order promised next to no gain, so its structure is the one to which the parallel start relaxed. The list leaves out further states, from −1.2 up."]}}